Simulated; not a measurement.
{"formula": "CePdCd", "space_group": "P-62m", "property": "magnetic ground state among collinear orders", "method": {"name": "r²SCAN", "program": "dft", "known_error": "On compounds of Ce, Yb and the actinides in our tests, it told rightly whether a magnet has a net moment or is an antiferromagnet in 29 of 41, and gave moments to 30 of 43 that have no magnetic order."}, "notes": ["The moments are spins alone, and a site's is that within a sphere whose radius is about 0.4 of its atom's shortest bond.", "The polarisation is averaged over about 0.1 eV.", "r²SCAN leaves the 4f electron of trivalent Ce at the Fermi level, which can make an insulator a metal. A partly filled 4f shell has several states in r²SCAN, and a calculation can end in one that is up to 0.1 eV per atom above the lowest.", "r²SCAN can give a metal moments that are too large, or that the real one lacks, and can choose the wrong order.", "The moment on Ce is the spin alone, without the orbital moment, which opposes the spin and is usually larger."], "caution": "Some of these results are doubtful; see the notes after them.", "structure": {"cell": {"a": 7.72, "c": 4.055}, "sites": [["Ce", "3f", 0.4099, 0, 0], ["Pd", "1a", 0, 0, 0], ["Pd", "2d", "1/3", "2/3", 0.5], ["Cd", "3g", 0.7522, 0, 0.5]], "relaxed_in": "r²SCAN", "starting_structure": "a calculated one from the Materials Project"}, "values": {"magnetic_order": "ferromagnetic", "kind_of_order_is_decided_in_this_method": false, "net_moment_μB_per_formula_unit": 1.17, "magnetisation_T": 0.2, "site_moments_μB": {"Ce": 1.03}, "spin_polarisation_at_fermi_level_percent": 18, "list_of_orders_from_another_structure_or_filling": [{"order": "spins opposed in 2/9 of the Ce–Ce pairs at 4.05 Å and 2/3 at 5.48 Å", "energy_meV_per_magnetic_atom": -99}, {"order": "spins opposed in 5/9 of the Ce–Ce pairs at 4.05 Å and 2/3 at 5.48 Å", "energy_meV_per_magnetic_atom": -99}, {"order": "spins opposed in 7/9 of the Ce–Ce pairs at 4.05 Å and 2/3 at 5.48 Å", "energy_meV_per_magnetic_atom": -66}, {"order": "spins opposed in 4/9 of the Ce–Ce pairs at 4.05 Å and 2/3 at 5.48 Å", "energy_meV_per_magnetic_atom": -66}, {"order": "parallel spins", "energy_meV_per_magnetic_atom": 0}]}, "ground_state": {"method": "r²SCAN", "program": "dft", "energy_above_hull_meV_per_atom": 0}, "notes_on_the_results": {"notes": ["By their coarse meshes of k-points, the list's energies can be several meV off.", "The magnetic order is undecided, since the lowest states are too close to rank with confidence. One of them has opposed spins and no net moment, and the values are for another.", "This is the lowest state found from nine collinear starts. The list's distances and energies, per Ce, are from rougher runs with fewer k-points, on the structure to which parallel spins first relaxed. With the two compared states relaxed and with the full k-points, the best other state lies 1.2 meV per Ce higher. The list leaves out further states, from −64 up.", "Parallel spins gain 97 meV per Ce by a distortion that changes the crystal's symmetry, to which an opposed order led, and the comparison allows for that. Much of that gain may come from another filling of the f orbitals, and not from the atoms' moves.", "The list is from before parallel spins gained 97 meV per Ce, so its differences hold much of that gain, and aren't couplings of the spins."]}}